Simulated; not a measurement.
{"formula": "Pd8Au", "space_group": "I4/mmm", "property": "optical response and colour of a metal", "method": {"name": "r²SCAN", "program": "dft", "known_error": "In our tests on 21 metals, its reflectance near 633 nm missed the measured one by 4 percentage points in the median, but by 19 to 28 in copper, TiN and AuAl₂, and in an earlier test by 38 in VN."}, "notes": ["The spectrum is that of independent particles, without local fields or spin–orbit coupling. The free electrons' damping isn't calculated, but taken as 0.1 eV. The transitions between bands are smeared by 0.1 eV, and their lifetimes, which would smooth peaks and dips, are left out.", "A reflectance is a flat surface's at normal incidence, and the colour is that of its mirror reflection in daylight. They and ε are means over polarisations. The film is free-standing and has that mean ε, and the sunlight is AM1.5G. The sphere is far smaller than the wavelength, and a value for a range is a mean over photon energy.", "These are the figures of the magnetic order that is given, and can change much with that order. The plasma energy and colour can be far off if the moments are false.", "The lowest plasmon is taken as the first energy at which ε₁ rises through zero with an ε₂ under 2, or under 5 if that zero is sharp. The strongest peak of energy loss can lie far higher. Over 8 eV ε₁ often grazes zero, so the plasmon can be many eV wide, and another zero could have counted. Its energy hasn't been tested against measurement."], "caution": "The crystal's structure or ground state is in some doubt; see the notes after the results.", "values": {"unscreened_plasma_energy_of_free_electrons_eV": 5.99, "polarisation_of_plasmon_and_onset": "none, as they are those of the mean ε", "lowest_plasmon_eV": 23.16, "interband_onset_eV": null, "reflectance_percent": {"450 nm": 64, "550 nm": 69, "633 nm": 71, "650 nm": 72}, "permittivity_at_633_nm": {"ε1": -15, "ε2": 19}, "interband_ε2": {"0.5 eV": 68, "0.75 eV": 51, "1 eV": 41, "1.25 eV": 33, "1.5 eV": 27, "2 eV": 18, "3 eV": 9.5, "5 eV": 4.9}, "plasmonic_quality_−ε1/ε2_at_633_nm": 0.82, "colour_CIELAB": {"L*": 86, "a*": 0, "b*": 4, "C*": 4}, "sunlight_absorbed_by_an_opaque_piece_percent": 26, "daylight_through_a_10_nm_film_percent": 23, "width_of_hyperbolic_range_eV": 0.0, "absorption_of_a_small_sphere_in_water_um2_per_um3": {"400 to 700 nm": 16, "700 to 1350 nm": 3.2}, "mean_interband_ε2_from_800_to_2500_nm": 42}, "structure": {"cell": {"a": 8.348, "c": 3.935}, "sites": [["Pd", "8h", 0.3318, 0.3318, 0], ["Pd", "8i", 0.3349, 0, 0], ["Au", "2a", 0, 0, 0]], "relaxed_in": "r²SCAN", "starting_structure": "a calculated one from the Alexandria database"}, "ground_state": {"method": "r²SCAN", "program": "dft", "energy_above_hull_meV_per_atom": 7, "magnetic_order": "ferromagnetic"}, "notes_on_the_results": {"notes": ["The mean ε₁ first rises through zero at 7.49 eV, but with an ε₂ of 2.0 that is too damped to count as a plasmon. With such a loss a zero counts only if its width is under a fifth of its energy, and this one's width is 4.31 eV. The lowest zero that is sharp, or has little loss, is the plasmon at 23.16 eV.", "The mean ε₂ of the transitions between bands is already over 1 at 0.3 eV, the lowest energy that is looked at, so no onset is given. A clear window, in which it stays under 1 just above the plasmon, is looked for only where the plasmon lies under 5 eV.", "The absorption of a small sphere of it in water has no strong, clear peak between 0.5 and 5 eV, but rises to 103 μm² per μm³ by 5 eV. The sphere's plasmon needs ε₁ near −3.5 and a small ε₂.", "The remaining notes are on the crystal's structure and ground state.", "DFT often gives a metal weak moments that the real one lacks, so this one's may not be real."]}, "run_times": {"this_property": ["r²SCAN single point with independent-particle optics (9 atoms, 648 k-points, 168 bands, k·p interpolation between the k-points, spin-polarised): 4.3 min on 4 vCPUs (AMD EPYC)."]}}